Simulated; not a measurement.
{"defect": "Si in place of Ga", "passivant": "H", "place": "6.1 Å into the GaN from interface 1, the Ga face, (0001), of GaN under Al₂O₃", "stack": "Al₂O₃ on GaN(0001)", "series": ["H beside Si on the Ga site of GaN in a stack of Al₂O₃ on GaN(0001), by its depth at interface 1, the Ga face, (0001), of GaN under Al₂O₃"], "model": "The clean cell has 285 atoms and is 11.5 × 11.5 Å in the plane. It repeats 13 Å of GaN and 11 Å of amorphous Al₂O₃, with no vacuum. The cell is a periodic stack of 13 Å of GaN(0001), at its own r²SCAN lattice in the plane, and 11 Å of amorphous Al₂O₃, of about 3.2 g/cm³. The channel's two faces have 14 Ga–O, 12 N–Al, 3 N–H and 1 Ga–H bonds. The film has just enough oxygen to close every shell. The learned potentials NEP89 and PET-MAD melted the film and cooled it over about 110 ps, with restraints that kept the faces' chosen bonds, the layers and a small dipole, and hindered its crystallising. It was chosen from several such quenches for a clean gap and a weak field in the channel, in r²SCAN. r²SCAN made and undid 24 defects in it, to let it settle, and relaxed its atoms and its period. A real interface has many local structures, and this is only one model. The disorder of so small a cell leaves a built-in field of about 0.9 V/nm in the film, in HSE06, which shifts its levels with depth. The Al₂O₃ has partly ordered, following the crystal, with its O in five planes, so it is no true glass, though its band edges are taken as the glass's.", "method": "Plane-wave PAW DFT in our DFT code, with waves that fade out about a cutoff of 510 eV and end at 561, the one k-point (¼, ¼, ¼) and 0.01 eV of Gaussian smearing. The meta-GGA r²SCAN and the screened hybrid HSE06 each relaxed all the atoms, at a fixed lattice. The learned potential PET-MAD, which knows no charge, relaxed 52 starts of the bare defect and 88 with the passivant, and proposed their forms. Rough neutral single points, and then the relaxed states' orbitals, suggested which charges could be stable with the Fermi level between about -0.2 and 3.5 eV on HSE06's scale below. No charge past ±4 was tried, nor past ±2 in a cell that differs from the clean one only by an O atom or an added H. r²SCAN relaxed the likeliest forms, and any that were built by rule, with the charge +1 or 0 when bare and +4, +3, +2, +1 or 0 with the passivant. In each charge that the bare defect or the passivated one held, it also relaxed any new form among the lowest two that another learned potential found from those forms and 32 or more distortions. For the bare and the passivated defect that search had two rounds, whose starts and forms are counted together, repeats included. The second had more and other distortions, and handed up to twice as many forms to r²SCAN. HSE06 relaxed the lowest of them, and further starts. Each charge's lowest state was then solved again with a free spin and a search for lower electronic states. A charge counts only if it stays at the defect, and its periodic images are removed by this study's own solution of Komsa and Pasquarello's model for layered dielectrics. The single points are only of the charges that HSE06 holds. So small a cell can't show a shallow level. A layer's band edges are calculated apart, in the same functional on a k-mesh, and lined up by the potential at its inner atoms. They are the bulk material's, and lack a thin layer's confinement, though a monolayer's are those of the lone sheet. A crystal's have r²SCAN's shift from spin–orbit coupling, which nothing else has, and a glass's lie in the tails of its bands. No energy has vibrations or temperature.", "known_errors": "Against 10 measured activation energies of H₂'s reaction with dangling bonds and of the H's loss, with zero-point terms, HSE06 was 0.35 eV off on average (16% of their size). That missed our marks, but beat predicting no change between like cases. The others' mean misses were: HISS 0.36 eV (17%), r²SCAN 0.39 eV (18%). At the Si and Ge of a channel, its barriers counted from H₂ in the gas were on average 0.33 eV too low (21%), and its energies to free an H atom 0.48 eV too high (18%). Some of the measured barriers count from H₂ dissolved in the oxide, which could move that first error by 0.1 eV (6%) either way. Those are all in Si, SiGe, SiC or SiO₂, and no other material's, passivant's or step's energy was checked. r²SCAN's anharmonic X–H stretches were on average 2.6% from 12 measured ones, some of them on free surfaces. That failed our check, as it did no better between like cases than predicting no change. Against 10 measured levels of dangling bonds at Si and SiC under SiO₂, HSE06 was 0.58 eV off on average (28% of the gap). That failed our check, as it did no better between like cases than predicting no change. On Si its +1/0 levels were on average 0.31 eV too low (28%), and its 0/−1 levels 0.13 eV too high (12%). On SiC those of a C adatom over a second-layer C, which may not be the measured centre, were 2.01 eV too high (62%). On the hollow site, which was tried afterwards, its +1/0 level was 0.43 eV too low (13%), and its 0/−1 level 0.92 eV too high (28%). Against 46 measured levels of main-group defects in bulk crystals, placed in the middle of such stacks' channels, HSE06 gave a value for 43, and was 0.13 eV off on average (7% of the gap). That missed our marks, but beat predicting no change between like cases. Against 24 measured levels of transition metals placed likewise, HSE06 was 0.18 eV off on average (13% of the gap). That passed our check. Against 9 measured levels in insulators, which are less surely assigned, HSE06 gave a value for 7, and was 0.54 eV off on average (8% of the insulator's calculated gap), mostly too low. That missed our marks, but beat predicting no change between like cases. Against 36 measured valence offsets at insulators, HSE06 was 0.73 eV off on average (36% of their size), mostly too low. That missed our marks, but beat predicting no change between like cases. HSE06's isotropic hyperfine couplings were a median of 22% from 9 measured ones. That missed our marks, but beat predicting no change between like cases. This stack's HSE06 barrier for holes from GaN into amorphous Al₂O₃, at its (0001) face, is 0.65 eV (60%) under the median of 5 laboratories' measurements, which span 1.4 eV. This stack's HSE06 barrier for holes from GaN into amorphous Al₂O₃, at its (000-1) face, is 0.56 eV (28%) under one laboratory's measurement. This stack's HSE06 barrier for electrons from GaN into amorphous Al₂O₃, at its (0001) face, is 0.40 eV (18%) under one laboratory's measurement. A 4×4 k-mesh moved r²SCAN's formation energies of seven defects by up to 0.03 eV (about 1%) in a stack on Si that is 12 Å wide, and a Si vacancy's by 0.18 eV (about 5%) in one of 11 Å. The search for forms had one round unless the method says two, and it can miss a lower one, above all in a glass. After one round, a harder search put some charge over 0.1 eV lower in r²SCAN in 18 of 70 random defects, by 0.55 eV on average (19% of those formation energies) and up to 1.3. After two, a third round did so in 8 of 50 others, by 0.47 eV on average (23% of those formation energies) and up to 1.0. A state with fewer than two unpaired electrons had our DFT code's light search for lower electronic states, and its standard one lowered none of 180 such states. In 139 defects, VASP's r²SCAN levels on the same structures differed by 0.02 eV on average (0.8% of the first layer's HSE06 gap). In 73 cases drawn at random, a wider search from another seed found a passivated form over 0.1 eV lower in r²SCAN for 21, by up to 3.44 eV (74% of its binding energy). In 69 cases, VASP's r²SCAN binding energy on the same structures differed by 0.03 eV on average (0.5%).", "notes": ["In HSE06's charge +2 and +1 the passivant isn't bonded to Si286, as it is in the rest. A level between the two sorts moves the passivant, which may have a barrier.", "The lone interstitial: In HSE06's charge +1 it brings the new bonds N14–Ga59 and N74–H286. In HSE06's charge −1 it brings the new bonds Ga46–H286, Ga48–H286 and Ga58–H286.", "Bare: None of the other charges that were tried gave HSE06 a deep level in that range. This cell can't show a shallow level.", "With the passivant: At a level outside the gap of GaN, one of the two charges would in time give its carrier to those bands. It stays at the defect here, since this thin cell's gap is wider or its own atoms hold it."], "conventions": "Edges, levels and orbitals count from each functional's own valence edge of GaN, where that layer comes nearest to the bare defect, though a lone interstitial inside that layer counts from the edge at its own place. A built-in field makes that edge vary with depth, which moves any energy that changes the charge. A binding energy is what it takes to remove the passivant, and a reaction energy is negative where passivation gives energy off. An energy at an edge or at mid-gap has the Fermi level there in GaN, and each defect in its lowest held charge. Atoms keep their numbers in the clean stack, added ones follow those, and z runs across the layers. Each near atom is at its periodic image nearest the defect, so a bond may cross the cell's edge. An IAO charge is an atom's charge in our DFT code's intrinsic atomic orbitals.", "band_edges_eV": {"HSE06": {"GaN": {"valence": 0.0, "conduction": 3.21}, "amorphous Al₂O₃": {"valence": -0.37, "conduction": 5.07}}, "HISS": {"GaN": {"valence": 0.0, "conduction": 4.06}, "amorphous Al₂O₃": {"valence": -0.62, "conduction": 5.88}}, "TASK": {"GaN": {"valence": 0.0, "conduction": 3.11}, "amorphous Al₂O₃": {"valence": -0.21, "conduction": 5.91}}, "r²SCAN": {"GaN": {"valence": 0.0, "conduction": 2.36}, "amorphous Al₂O₃": {"valence": -0.11, "conduction": 4.26}}, "G₀W₀ from HSE06, in the bulk crystal, on HSE06's scale, with no like correction to the defect's levels": {"known_error": "G₀W₀'s edges aren't shown to be better than the hybrids'. It has no vertex terms or vibrations, its gap of Si is 1.41 eV, or 26% over the 1.12 measured at room temperature, and a start from r²SCAN made seven crystals' gaps 6 to 15% narrower.", "GaN": {"valence": -0.8, "conduction": 3.11}}}, "binding_energy_eV": {"against a free H atom": {"with both in charge +1": {"HSE06": -0.72, "HISS": -0.76, "r²SCAN": -0.58}, "at the valence edge": {"HSE06": 2.74, "HISS": 3.12, "r²SCAN": 2.21}, "at the conduction edge": {"HSE06": 1.1, "HISS": 1.45, "r²SCAN": 0.91}}, "against interstitial H, as found at one place 5.1 Å into the GaN": {"at the conduction edge, where HSE06 gives that the charge −1": {"HSE06": 0.56, "r²SCAN": 0.53}}}, "reaction_energy_at_mid-gap_eV": {"exchanging atoms with H₂ molecules": {"HISS": 1.17, "r²SCAN": 1.31}}, "effect on the gap of GaN": {"bare, it has the charge +1 across the gap, as a fixed charge or an ionised donor; with the passivant, it has a deep level in the gap": ["HSE06", "HISS", "TASK", "r²SCAN"]}, "lowest_held_charges_as_the_Fermi_level_rises_through_that_gap": {"bare": {"HSE06": ["+1"], "HISS": ["+1"], "TASK": ["+1"], "r²SCAN": ["+1"]}, "passivated": {"HSE06": ["+2", "0"], "HISS": ["+2", "0"], "TASK": ["+2", "0"], "r²SCAN": ["+2", "0"]}}, "charge_transition_levels_eV": {"bare": "No deep level was found.", "passivated": {"+2/+1, which are never the lowest together in HSE06": {"HSE06": 3.46, "HISS": 3.87, "TASK": 3.15, "r²SCAN": 2.78}, "+2/0": {"HSE06": 2.43, "HISS": 2.86, "TASK": 1.98, "r²SCAN": 1.83}, "+1/0, which are never the lowest together in HSE06": {"HSE06": 1.39, "HISS": 1.85, "TASK": 0.81, "r²SCAN": 0.88}}}, "agreement_of_the_functionals": {"spread_of_the_binding_energy_at_mid-gap": "0.10 eV, or 9% of HSE06's binding energy", "all_give_the_reaction_with_the_elements_one_sign": true}, "bare_at_mid-gap_in_HSE06": [{"charge": "+1", "net_spin_moment_mu_B": 0, "atoms": [{"atom": "Si286", "bonds_angstrom": {"N74": 1.779, "N64": 1.781, "N65": 1.782, "N94": 1.787}, "bond_angles_degrees": [109.2, 109.3, 109.3, 109.5, 109.7, 109.8], "iao_charge": 1.44}], "new_bonds_angstrom": {"N64–Si286": 1.78, "N65–Si286": 1.78, "N74–Si286": 1.78, "N94–Si286": 1.79}, "largest_move_of_a_host_atom_angstrom": {"within 5 Å": 0.17, "beyond": 0.04}, "included_correction_for_periodic_images_eV": 0.11}], "passivated_in_HSE06": [{"charge": "+2", "net_spin_moment_mu_B": 0, "atoms": [{"atom": "Si286", "bonds_angstrom": {"N94": 1.755, "N65": 1.771, "N64": 1.772, "N74": 1.795}, "bond_angles_degrees": [104.0, 108.3, 108.5, 110.0, 112.8, 112.9], "iao_charge": 1.45}, {"atom": "H287", "bonds_angstrom": {"N74": 1.01}, "iao_charge": 0.26}, {"atom": "Ga59", "bonds_angstrom": {"N44": 1.883, "N45": 1.892, "N34": 1.904, "N14": 2.156}, "bond_angles_degrees": [93.4, 94.6, 94.8, 117.7, 119.6, 121.0], "iao_charge": 0.86, "iao_charge_in_the_clean_stack": 0.86}, {"atom": "N74", "bonds_angstrom": {"H287": 1.01, "Si286": 1.795, "Ga90": 2.028, "Ga89": 2.032}, "bond_angles_degrees": [101.6, 103.3, 105.3, 108.4, 117.6, 118.4], "iao_charge": -0.83, "iao_charge_in_the_clean_stack": -0.85}], "new_bonds_angstrom": {"N14–Ga59": 2.16, "N64–Si286": 1.77, "N65–Si286": 1.77, "N74–Si286": 1.8, "N74–H287": 1.01, "N94–Si286": 1.76, "Al178–O217": 2.28}, "broken_bonds_angstrom": {"Ga59–N74": 3.03}, "largest_move_of_a_host_atom_angstrom": {"within 5 Å": 0.82, "beyond": 0.22}, "included_correction_for_periodic_images_eV": 0.37, "near_atoms_angstrom": {"Si286": [-0.85, -0.26, -0.27], "N65": [-0.52, 1.35, -0.94], "N64": [0.28, -1.44, -0.94], "N94": [-0.89, -0.28, 1.48], "Ga82": [2.17, -1.01, -0.38], "Ga83": [1.29, 2.02, -0.35], "N74": [-2.51, -0.74, -0.75], "Ga109": [0.43, -1.55, 2.24], "Ga110": [-0.46, 1.51, 2.28], "N97": [2.16, -1.02, 1.56], "N98": [1.27, 2.03, 1.58], "N69": [2.6, 0.76, -1.02], "H287": [-2.46, -0.69, -1.76], "Ga76": [-1.81, 2.77, -0.33], "Ga50": [-0.49, 1.49, -2.94], "Ga78": [-0.07, -3.33, -0.33], "Ga49": [0.37, -1.55, -2.95], "Ga114": [2.61, 0.77, 2.21], "Ga119": [-2.69, -0.81, 2.25], "N34": [-0.91, -0.27, -3.65], "Ga90": [-4.02, 0.54, -0.31], "Ga89": [-3.13, -2.63, -0.33], "Ga59": [-2.73, -0.82, -3.77], "N45": [-4.06, 0.51, -3.59], "N44": [-3.16, -2.65, -3.66], "N14": [-2.73, -0.77, -5.93]}}, {"charge": "+1", "net_spin_moment_mu_B": 1, "atoms": [{"atom": "Si286", "bonds_angstrom": {"N65": 1.756, "N64": 1.759, "N74": 1.774, "N94": 1.785}, "bond_angles_degrees": [98.4, 108.4, 111.4, 111.6, 113.5, 113.5], "iao_charge": 1.45}, {"atom": "H287", "bonds_angstrom": {"N64": 1.066, "Ga78": 1.782}, "bond_angles_degrees": [177.8], "iao_charge": 0.19}, {"atom": "Ga78", "bonds_angstrom": {"H287": 1.782, "N63": 1.931, "N73": 1.938, "N93": 1.954}, "bond_angles_degrees": [99.1, 101.5, 105.4, 114.1, 114.5, 118.6], "iao_charge": 0.59, "iao_charge_in_the_clean_stack": 0.85}, {"atom": "N64", "bonds_angstrom": {"H287": 1.066, "Si286": 1.759, "Ga49": 1.982, "Ga82": 1.986}, "bond_angles_degrees": [92.4, 96.8, 101.7, 110.8, 122.3, 122.3], "iao_charge": -0.87, "iao_charge_in_the_clean_stack": -0.85}], "new_bonds_angstrom": {"N64–Si286": 1.76, "N64–H287": 1.07, "N65–Si286": 1.76, "N74–Si286": 1.77, "Ga78–H287": 1.78, "N94–Si286": 1.79}, "broken_bonds_angstrom": {"N64–Ga78": 2.85}, "largest_move_of_a_host_atom_angstrom": {"within 5 Å": 0.56, "beyond": 0.06}, "hirshfeld_spins": {"Ga78": 0.31, "N64": 0.17, "H287": 0.09, "N93": 0.07}, "hyperfine_couplings_MHz": [{"atom": "Ga78", "isotope": "Ga-69", "isotropic": 1860.2, "principal_values": [1752.5, 1752.5, 2075.5]}, {"atom": "N64", "isotope": "N-14", "isotropic": 75.0, "principal_values": [64.7, 64.8, 95.5]}, {"atom": "H287", "isotope": "H-1", "isotropic": -40.4, "principal_values": [-83.3, -82.4, 44.3]}, {"atom": "N93", "isotope": "N-14", "isotropic": 36.5, "principal_values": [33.0, 33.3, 43.2]}], "localised_orbitals": [{"eV": 2.24, "spin": "up", "filling": 1.0, "share_on_the_near_atoms": 0.84, "largest_shares": {"H287": 0.24, "Ga78": 0.2, "N64": 0.14, "N93": 0.08}}], "included_correction_for_periodic_images_eV": 0.11}, {"charge": "0", "net_spin_moment_mu_B": 0, "atoms": [{"atom": "Si286", "bonds_angstrom": {"H287": 1.579, "N64": 1.825, "N65": 1.825, "N94": 1.829, "N74": 1.934}, "iao_charge": 1.33}, {"atom": "H287", "bonds_angstrom": {"Si286": 1.579, "Ga83": 1.948}, "bond_angles_degrees": [111.4], "iao_charge": -0.26}], "new_bonds_angstrom": {"N64–Si286": 1.82, "N65–Si286": 1.83, "N74–Si286": 1.93, "Ga83–H287": 1.95, "N94–Si286": 1.83, "Si286–H287": 1.58}, "largest_move_of_a_host_atom_angstrom": {"within 5 Å": 0.26, "beyond": 0.06}, "localised_orbitals": [{"eV": 0.53, "spin": "both", "filling": 1.0, "share_on_the_near_atoms": 0.81, "largest_shares": {"N65": 0.1, "N64": 0.09, "N94": 0.07}}], "included_correction_for_periodic_images_eV": 0.0}], "hydrogen's_vibrations_in_r²SCAN": {"charge": "+2", "stretches_with_only_that_bond's_atoms_moving_per_cm": [{"bond": "N74–H287", "length_angstrom": 1.013, "with_H": {"harmonic": 3514, "anharmonic_fundamental": 3369}, "with_D": {"harmonic": 2568, "anharmonic_fundamental": 2489}}], "harmonic_modes_of_its_H_with_all_other_atoms_held_per_cm": [629, 844, 3417], "their_zero_point_energy_eV": {"H": 0.303, "D": 0.214}}, "higher_forms_with_the_passivant": {"charge +2": {"r²SCAN": [{"eV_higher": 0.26, "net_spin_moment_mu_B": 0, "new_bonds_angstrom": {"N37–Ga82": 2.33, "N64–Si286": 1.8, "N65–Si286": 1.78, "N74–Si286": 1.78, "Ga82–H287": 1.92, "N94–Si286": 1.79, "N97–H287": 1.01}, "broken_bonds_angstrom": {"Ga82–N97": 2.91}}, {"eV_higher": 0.31, "net_spin_moment_mu_B": 0, "new_bonds_angstrom": {"N64–Si286": 1.78, "N65–Si286": 1.78, "N74–Si286": 1.78, "N94–Si286": 1.8, "N97–H287": 1.01, "Ga114–H287": 1.86}, "broken_bonds_angstrom": {"N97–Ga114": 2.76}}, {"eV_higher": 0.35, "net_spin_moment_mu_B": 0, "new_bonds_angstrom": {"N64–Si286": 1.78, "N65–Si286": 1.79, "N74–Si286": 1.77, "N94–Si286": 1.8}}, {"eV_higher": 0.41, "net_spin_moment_mu_B": 0, "new_bonds_angstrom": {"N64–Si286": 1.76, "N65–Si286": 1.78, "N74–Si286": 1.75, "N94–Si286": 1.81, "N94–H287": 1.02, "Ga110–H287": 1.9}, "broken_bonds_angstrom": {"N94–Ga110": 2.79}}, {"eV_higher": 0.47, "net_spin_moment_mu_B": 0, "new_bonds_angstrom": {"N64–Si286": 1.8, "N64–H287": 1.02, "N65–Si286": 1.75, "N74–Si286": 1.77, "Ga78–H287": 1.91, "N94–Si286": 1.78}, "broken_bonds_angstrom": {"N64–Ga78": 2.79}}, {"eV_higher": 0.53, "net_spin_moment_mu_B": 0, "new_bonds_angstrom": {"N64–Si286": 1.8, "N64–H287": 1.02, "N65–Si286": 1.77, "N74–Si286": 1.75, "Ga82–H287": 1.88, "N94–Si286": 1.77}, "broken_bonds_angstrom": {"N64–Ga82": 2.8}}, {"eV_higher": 0.73, "net_spin_moment_mu_B": 0, "new_bonds_angstrom": {"N34–Si286": 1.92, "N64–Si286": 1.75, "N65–Si286": 1.75, "N74–Si286": 1.74, "N94–H287": 1.01}}]}, "charge +1": {"HSE06": [{"eV_higher": 0.08, "net_spin_moment_mu_B": 1, "new_bonds_angstrom": {"N64–Si286": 1.79, "N65–Si286": 1.79, "N74–Si286": 1.79, "N94–Si286": 1.8}}], "r²SCAN": [{"eV_higher": 0.08, "net_spin_moment_mu_B": 1, "new_bonds_angstrom": {"N64–Si286": 1.79, "N65–Si286": 1.8, "N74–Si286": 1.8, "N94–Si286": 1.8}}]}}, "charges_tried_and_not_held_with_the_passivant": {"r²SCAN": {"+4": "a hole lay in the stack's own filled states, wholly or in part", "+3": "a hole lay in the stack's own filled states, wholly or in part"}}, "run_times": ["r²SCAN relaxation in our DFT code, 30 runs (285 to 286 atoms): 75 to 786 s each on 16 vCPUs (AMD EPYC, AMD EPYC 9755, AMD EPYC 9R45, Intel Xeon, Intel Xeon 6975P-C).", "search of the defect's forms with the learned potential PET-MAD, 6 runs (285 to 286 atoms): 232 to 578 s each on 16 vCPUs (AMD EPYC, Intel Xeon).", "r²SCAN single point with a search for lower states in our DFT code, 4 runs (285 to 286 atoms): 141 to 457 s each on 16 vCPUs (AMD EPYC, AMD EPYC 9755, Intel Xeon).", "r²SCAN rough single points on the proposed forms in our DFT code, 17 runs (285 to 286 atoms): 59 to 297 s each on 16 vCPUs (AMD EPYC, AMD EPYC 9755, Intel Xeon, Intel Xeon 6975P-C).", "r²SCAN relaxation in our DFT code, 35 runs (285 to 286 atoms): 11 to 44 s each on one H100.", "relaxations with a learned potential, and not DFT, 15 runs (285 to 286 atoms): 6 to 26 s each on one shared H100.", "r²SCAN single point with a search for lower states in our DFT code, 6 runs (285 to 286 atoms): 13 to 22 s each on one H100.", "HSE06 relaxation in our DFT code, 4 runs (285 to 286 atoms): 310 to 690 s each on 16 vCPUs (AMD EPYC, Intel Xeon).", "HSE06 single point with a search for lower states in our DFT code, 4 runs (285 to 286 atoms): 611 to 1,440 s each on 32 vCPUs (AMD EPYC, Intel Xeon).", "HSE06 relaxation in our DFT code, 9 runs (285 to 286 atoms): 14 to 31 s each on one H100.", "HSE06 single point with a search for lower states in our DFT code, 4 runs (285 to 286 atoms): 39 to 64 s each on one H100.", "HISS single point with a search for lower states in our DFT code, 4 runs (285 to 286 atoms): 53 to 86 s each on one H100.", "HISS single point with a search for lower states in our DFT code (285 atoms): 607 s on 32 vCPUs (AMD EPYC).", "TASK single point with a search for lower states in our DFT code, 4 runs (285 to 286 atoms): 13 to 21 s each on one H100.", "TASK single point with a search for lower states in our DFT code (285 atoms): 132 s on 16 vCPUs (AMD EPYC).", "r²SCAN displacements of hydrogen in our DFT code (286 atoms): 903 s on 16 vCPUs (AMD EPYC 9755).", "HSE06 relaxation in our DFT code (286 atoms): 382 s on 32 vCPUs (AMD EPYC)."]}